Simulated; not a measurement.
{"formula": "Ag3UI2F6", "space_group": "C2/m", "property": "electric field gradients and quadrupole couplings", "method": {"name": "r²SCAN+U (U = 1 eV on uranium)", "program": "dft", "known_error": "In our tests on 74 crystals, none a known magnet or with a U, 83 quadrupole couplings lay typically 10% from the measured ones, but small ones can be far off, and in four salts with nearly degenerate d orbitals Fe's Mössbauer splittings were mostly 1.6 to 3 times too large."}, "notes": ["The gradients are for atoms at rest. Vzz is the tensor's principal value of largest size. A coupling is the size of eQVzz/h, for the isotope's tabulated quadrupole moment Q (Stone, IAEA, INDC(NDS)-0833, 2021). A site's number counts its element's sites in the structure's order.", "Spin–orbit coupling is left out, which can move the gradients at and beside U and I. In our tests it moved some heavy elements' by next to nothing, and Bi's in Bi₂Se₃ by over half.", "The gradients are those of the magnetic state, whose order, uneven filling of the orbitals or slight distortion can give a site a gradient or an asymmetry that the structure's symmetry forbids. Where it makes a site's atoms differ, the largest is given. An NQR line leaves out the hyperfine field of that order, which would split it.", "The remaining notes are on the crystal's structure and ground state.", "The ground state's moments on uranium are the spins alone, without the orbital moments that spin–orbit coupling brings. The real moments on uranium, and their order, may be quite different, or they may vanish.", "In our tests on UO₂, CeO₂ and CeF₃, the gap in r²SCAN+U was about 1 to 3 eV too narrow (against the measured gaps in Chen and Kaltsoyannis, J. Phys. Chem. C 126, 11426, 2022; Lukens et al., Chemical Science, 2023; and Itoh et al., Journal of Luminescence, 2009).", "With spin–orbit coupling a gap in r²SCAN+U is usually too narrow, so it needn't be nearer the real one than the gap without.", "r²SCAN+U can choose the wrong magnetic order, or give one to a crystal that really has none."], "caution": "Some of these results are doubtful; see the notes after them.", "values": {"sites": {"Ag1": {"Vzz_1e21_V_per_m2": -10.1, "asymmetry": 0.6}, "Ag2": {"Vzz_1e21_V_per_m2": -13.6, "asymmetry": 0.23}, "U": {"Vzz_1e21_V_per_m2": null}, "I": {"Vzz_1e21_V_per_m2": 21.2, "asymmetry": 1.0, "isotope": "127I", "quadrupole_coupling_size_MHz": 353, "highest_NQR_line_MHz": 93.5}, "F1": {"Vzz_1e21_V_per_m2": 3.37, "asymmetry": 0.03}, "F2": {"Vzz_1e21_V_per_m2": 4.08, "asymmetry": 0.25}}}, "structure": {"cell": {"a": 14.505, "b": 7.471, "c": 4.937, "beta": 92.26}, "sites": [["Ag", "2a", 0, 0, 0], ["Ag", "4f", 0.25, 0.25, 0.5], ["U", "2d", 0, 0.5, 0.5], ["I", "4i", 0.1859, 0, 0.1445], ["F", "4i", 0.3782, 0, 0.7094], ["F", "8j", 0.0566, 0.2988, 0.7469]], "relaxed_in": "r²SCAN+U (U = 1 eV on uranium)", "starting_structure": "a calculated one from the Alexandria database"}, "ground_state": {"method": "r²SCAN+U", "program": "dft", "energy_above_hull_meV_per_atom": 16, "magnetic_order": "ferromagnetic", "kind_of_order_is_decided_in_this_method": false}, "notes_on_the_results": {"notes": ["In 10²¹ V/m², Vzz comes out as +17.3 (asymmetry 0.26) at U. That isn't given as a value, since the f shell may be partly filled, and this calculation can't be relied on for which of its orbitals are filled.", "By Löwdin's projections, I's p orbital along the axis of Vzz holds 1.71 electrons, and the two across it 1.83 each on average. These counts move charge from anions to cations, so they compare only between sites with like neighbours, and to about 0.03 electron. In our tests an imbalance of under 0.2 electron followed the gradient poorly.", "Where the asymmetry is near 1, Vzz's sign and axis say little.", "The remaining notes are on the crystal's structure and ground state.", "The magnetic order is undecided, since the lowest states are too close to rank with confidence.", "The electrons with a U may settle in several states, and this is the lowest that a search found in this cell."]}, "run_times": {"this_property": ["r²SCAN+U single point with electric field gradients (12 atoms, 144 k-points, spin-polarised): 43 s on 16 vCPUs (Intel Xeon).", "r²SCAN+U single point (12 atoms, 144 k-points, spin-polarised): 65 s on 16 vCPUs (Intel Xeon).", "Together these used 29 vCPU-minutes."]}}